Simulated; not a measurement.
{"formula": "RbAcSiS4", "space_group": "P2_1/m", "property": "Bader charges", "method": {"name": "r²SCAN+rVV10, with Bader's analysis of the density", "program": "our DFT code", "known_error": "In our tests on over 100 crystals, our DFT code's and VASP's mean charges of an element differed by 0.01 e in the median, and by about 0.3 e at most, in perchlorates, where our DFT code's match a calculation with all the electrons."}, "notes": ["A Bader charge is not an oxidation state: in a salt it's usually smaller, and in an alloy it also counts how the atoms share the space.", "Our own script averages the atoms' charges, and gives any maximum of the density on a bond between two like atoms of a non-metal or metalloid to those atoms.", "The values leave out spin–orbit coupling.", "The remaining notes are on the crystal's structure and ground state.", "The gap in r²SCAN+rVV10 is typically 20 to 30% too narrow, by our tests."], "values": {"mean_charges_e": {"Rb": 0.85, "Ac": 2.1, "Si": 2.7, "S": -1.41}, "mean_basin_volumes_Å3": {"Rb": 28.3, "Ac": 24.1, "Si": 5.5, "S": 33.4}}, "structure": {"cell": {"a": 6.669, "b": 6.689, "c": 9.035, "beta": 107.84}, "sites": [["Rb", "2e", 0.2138, 0.25, 0.431], ["Ac", "2e", 0.2665, 0.25, 0.9514], ["Si", "2e", 0.7, 0.25, 0.8069], ["S", "2e", 0.8722, 0.25, 0.0511], ["S", "2e", 0.8964, 0.25, 0.6646], ["S", "4f", 0.5042, 0.4992, 0.2324]], "relaxed_in": "r²SCAN+rVV10", "starting_structure": "a calculated one from the Alexandria database"}, "ground_state": {"method": "r²SCAN+rVV10", "program": "our DFT code", "energy_above_hull_meV_per_atom": 0, "magnetic_order": "none"}, "run_times": {"this_property": ["Our DFT code, r²SCAN+rVV10 single point with Bader charges (14 atoms, 96 k-points): 22 s on 16 vCPUs (Intel Xeon)."]}}